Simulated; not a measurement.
{"formula": "SrCaRu2Ge2", "space_group": "P4mm", "property": "optical response and colour of a metal", "method": {"name": "r²SCAN", "program": "dft", "known_error": "In our tests on 21 metals, its reflectance near 633 nm missed the measured one by 4 percentage points in the median, but by 19 to 28 in copper, TiN and AuAl₂, and in an earlier test by 38 in VN."}, "notes": ["The spectrum is that of independent particles, without local fields or spin–orbit coupling. The free electrons' damping isn't calculated, but taken as 0.1 eV. The transitions between bands are smeared by 0.1 eV, and their lifetimes, which would smooth peaks and dips, are left out.", "A reflectance is a flat surface's at normal incidence, and the colour is that of its mirror reflection in daylight. They and ε are means over polarisations. The film is free-standing and has that mean ε, and the sunlight is AM1.5G. The sphere is far smaller than the wavelength, and a value for a range is a mean over photon energy. The dip is the lowest clear local minimum from 390 to 750 nm, and its place is only rough.", "The lowest plasmon is taken as the first energy at which ε₁ rises through zero with an ε₂ under 2, or under 5 if that zero is sharp. The strongest peak of energy loss can lie far higher. Over 8 eV ε₁ often grazes zero, so the plasmon can be many eV wide, and another zero could have counted. Its energy hasn't been tested against measurement."], "values": {"unscreened_plasma_energy_of_free_electrons_eV": 1.77, "least_unscreened_plasma_energy_over_polarisations_eV": 0.88, "polarisation_of_plasmon_and_onset": "across c", "lowest_plasmon_eV": 13.98, "interband_onset_eV": null, "reflectance_percent": {"450 nm": 38, "550 nm": 42, "633 nm": 42, "650 nm": 42}, "permittivity_at_633_nm": {"ε1": 4.3, "ε2": 14}, "dip_in_reflectance": {"wavelength_nm": 460, "reflectance_percent": 37}, "interband_ε2": {"0.5 eV": 1.5, "0.75 eV": 12, "1 eV": 41, "1.25 eV": 26, "1.5 eV": 22, "2 eV": 14, "3 eV": 9.7, "5 eV": 8.3}, "colour_CIELAB": {"L*": 71, "a*": 2, "b*": 4, "C*": 5}, "sunlight_absorbed_by_an_opaque_piece_percent": 52, "daylight_through_a_10_nm_film_percent": 34, "width_of_hyperbolic_range_eV": 0.0, "absorption_of_a_small_sphere_in_water_um2_per_um3": {"400 to 700 nm": 17, "700 to 1350 nm": 6.0}, "mean_interband_ε2_from_800_to_2500_nm": 23}, "structure": {"cell": {"a": 4.353, "c": 6.946}, "sites": [["Sr", "1a", 0, 0, 0], ["Ca", "1b", 0.5, 0.5, 0.3769], ["Ru", "2c", 0.5, 0, 0.6711], ["Ge", "1a", 0, 0, 0.5011], ["Ge", "1b", 0.5, 0.5, 0.8461]], "relaxed_in": "r²SCAN", "starting_structure": "a calculated one from the Open Quantum Materials Database"}, "ground_state": {"method": "r²SCAN", "program": "dft", "energy_above_hull_meV_per_atom": 4, "magnetic_order": "none"}, "notes_on_the_results": {"notes": ["The free electrons' plasma energy is 1.77 eV (2.1 across c and 0.9 along c). The plasmon is given for light polarised across c, where the crystal conducts best. That polarisation's ε₁ first rises through zero at 0.39 eV, but with an ε₂ of 8.9 that is too damped to count as a plasmon. The lowest zero that is sharp, or has little loss, is the plasmon at 13.98 eV.", "Up to 8 eV, the mean ε₂ of the transitions between bands has local peaks of 42 at 1.0 eV, 8.4 at 3.9 eV and 8.6 at 4.9 eV. For light polarised across c, the ε₂ of the transitions between bands is already over 1 at 0.3 eV, the lowest energy that is looked at, so no onset is given. A clear window, in which it stays under 1 just above the plasmon, is looked for only where the plasmon lies under 5 eV.", "At 633 nm, by axis, ε is 5.3 + 17i across c and 2.2 + 8.0i along c. Depending on the polarisation, it reflects 47% across c and 34% along c, a contrast of 13 points.", "Between 0.5 and 5 eV, a small sphere of it in water absorbs with its most prominent peak at 4.44 eV, where its cross-section for each volume is 58 μm² per μm³ and ε is −1.2 + 5.3i for the polarisation that absorbs most. The sphere's plasmon needs ε₁ near −3.5 and a small ε₂.", "From 5.38 eV to 7.22 eV, ε₁ is negative for one polarisation and positive for another, and that is the widest of several such stretches. But to count as hyperbolic it has to be larger in size than ε₂ in both, and no such range is 0.05 eV wide. Within that stretch it comes nearest at 6.37 eV, where ε is 1.1 + 4.2i across c and −1.2 + 4.9i along c."]}, "run_times": {"this_property": ["r²SCAN single point with independent-particle optics (6 atoms, 490 k-points, 58 empty bands, k·p interpolation between the k-points): 15 min on 4 vCPUs (AMD EPYC)."]}}